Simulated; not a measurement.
{"material": "Hf2PbC", "space_group": "P6_3/mmc (194)", "method": "Plane-wave PAW DFT in our DFT code, on a perfect, fully ordered crystal, which may really be disordered, or stable only at another pressure or temperature. The main method, r²SCAN, relaxed it at 0 K within its space group, and searched its primitive cell for a lower electronic or magnetic state. Its Fermi surface is in r²SCAN, PBEsol, LAK (the meta-GGA of Lebeda, Aschebrock and Kümmel), HSE06 and r²SCAN with spin–orbit coupling, all from that structure and any moments, with no further search. Spin–orbit coupling is left out unless it's named. The interpolated bands were cut into sheets at a row of energies, for a thermal mean at 295 K, and Chambers's formula was summed over the electrons' semiclassical orbits on them, without magnetic breakdown. Except in any section on phonons, the scattering isn't calculated. Every state is assumed to have either the same mean free path λ or the same relaxation time, whose size then cancels from the weak-field Hall coefficient. In r²SCAN with spin–orbit coupling the sheets are the program's coarser ones, since the run with the usual ones failed. The Hall tensors for assumed scattering in r²SCAN with spin–orbit coupling, at 295 K, and any bands' parts of them, come instead from further runs, in which our own code summed the weak-field limit of Chambers's formula over the sheets' triangles, with no orbits. Those sheets were cut at the usual accuracy, though in r²SCAN with spin–orbit coupling without the program's optional refinement.", "definitions": "The Hall tensor R is that of E = (R B) × J, and is negative for electrons. Its mean is a third of its trace. The Hall density is 1/|eR|, from that mean, and counts the carriers only for a single round pocket. ρλ is the resistivity times an equal path, and its mean is that of the mean conductivity. The Hall mobility is the size of the mean R over the mean resistivity, so in an anisotropic metal it mixes directions. It's left out where the anisotropy is extreme, or puts it above the mobility for every choice of axes. The ballistic conductance is per area of the named plane. x lies along a, y in the plane of a and b, and z at right angles to both.", "tests": "Our tests, as shares of a Hall tensor's largest component (or of 0.5e-10 m³/C, if that is more), for assumed scattering: in the main method, finer meshes and sheets moved about 4,000 metals' tensors at 0 K by a median 0.3%, about one in 100 by over 10%, and the worst by 56%. Our own sum over the triangles stands in for the orbits where the usual sheets failed, where ρλ differs over tenfold between directions, or where the tensors at 0 and 295 K lie very far apart. In PBEsol, VASP with BoltzTraP2 repeated 131 cells of up to 8 atoms within a median 2.5% for equal paths and 5% for equal times, though a tenth were over about 20% off, and the worst 73%. The finer settings moved the mean transverse magnetoresistance at 100 T nm by a median 0.3% of itself and up to 20%, where it's over 0.001%. HSE06's k-mesh is twice as coarse as the others', and neither it nor the phonons' meshes were tested.", "lab_check": "Our Hall coefficients missed their lab check, which was fixed beforehand for equal paths. In 15 nonmagnetic compounds at room temperature, two of them silicides and none an aluminide, the main method's differed from the measured ones by a median 59%, with one sign wrong, and 5 of 14 elements' signs were wrong too. For equal times the compounds' differed by 57%, with no sign wrong. With the phonons' own scattering they differed by 39%, with no sign wrong, in the 14 that gave a value. Most of the measurements are of films or were read off figures, and three doubtful ones were left out. Other studies of three of our worst misses, which we looked for only afterwards, differ from those used by up to tenfold and lie nearer to ours, so these figures may overstate our errors up to twofold.", "series": ["Crystals in P6_3/mmc with 2 C, 2 Pb and 4 X in the primitive cell: Hall coefficients", "Crystals in P6_3/mmc with 2 C, 4 Hf and 2 X in the primitive cell: Hall coefficients"], "doubts": ["Some of these results are doubtful; see the notes after them."], "with_the_phonons'_scattering": "Its phonons weren't calculated, so its stability is unchecked too.", "Hall_coefficient_at_295_K_for_assumed_scattering_1e-10_m3_C": {"r²SCAN": {"equal_mean_free_paths": {"field along a": -1.71, "field along c": -1.43, "mean": -1.61}, "equal_relaxation_times": {"field along a": -4.48, "field along c": -1.18, "mean": -3.38}}, "PBEsol": {"equal_mean_free_paths": {"field along a": -1.85, "field along c": -1.57, "mean": -1.76}, "equal_relaxation_times": {"field along a": -4.48, "field along c": -1.4, "mean": -3.46}}, "LAK": {"equal_mean_free_paths": {"field along a": -1.2, "field along c": -1.21, "mean": -1.2}, "equal_relaxation_times": {"field along a": -4.21, "field along c": -0.994, "mean": -3.14}}, "HSE06": {"equal_mean_free_paths": {"field along a": -1.77, "field along c": -1.45, "mean": -1.67}, "equal_relaxation_times": {"field along a": -4.33, "field along c": -1.1, "mean": -3.25}}, "r²SCAN with spin–orbit coupling": {"equal_mean_free_paths": {"field along a": -4.53, "field along c": -1.37, "mean": -3.48}, "equal_relaxation_times": {"field along a": -8.44, "field along c": -0.924, "mean": -5.93}}}, "its_mean_for_equal_paths": {"sign": "All 5 methods with a value have it negative, though they share that assumption.", "range_across_methods_1e-10_m3_C": 2.28, "as_percent_of_their_mean_size": 120.0}, "from_that_mean": {"r²SCAN": {"sign": "as of electrons", "Hall_density_1e22_per_cm3": 3.87, "Hall_density_per_atom": 0.694, "Hall_mobility_for_each_nm_of_path_cm2_V_s": 1.22}, "PBEsol": {"sign": "as of electrons", "Hall_density_1e22_per_cm3": 3.55, "Hall_density_per_atom": 0.638, "Hall_mobility_for_each_nm_of_path_cm2_V_s": 1.31}, "LAK": {"sign": "as of electrons", "Hall_density_1e22_per_cm3": 5.19, "Hall_density_per_atom": 0.932, "Hall_mobility_for_each_nm_of_path_cm2_V_s": 0.917}, "HSE06": {"sign": "as of electrons", "Hall_density_1e22_per_cm3": 3.75, "Hall_density_per_atom": 0.673, "Hall_mobility_for_each_nm_of_path_cm2_V_s": 1.25}, "r²SCAN with spin–orbit coupling": {"sign": "as of electrons", "Hall_density_1e22_per_cm3": 1.8, "Hall_density_per_atom": 0.322, "Hall_mobility_for_each_nm_of_path_cm2_V_s": 2.44}}, "by_band_in_r²SCAN_for_equal_paths": {"about": "The bands near the Fermi level, upwards in energy, but for those with next to no part. Two that a screw axis sticks together on a face of the zone count as one.", "bands": [{"percent_of_the_conductivity": 12.5, "part_of_the_mean_Hall_coefficient_1e-10_m3_C": 0.275}, {"percent_of_the_conductivity": 23.1, "part_of_the_mean_Hall_coefficient_1e-10_m3_C": 0.531}, {"percent_of_the_conductivity": 59.9, "part_of_the_mean_Hall_coefficient_1e-10_m3_C": -0.551}, {"percent_of_the_conductivity": 4.5, "part_of_the_mean_Hall_coefficient_1e-10_m3_C": -1.87}]}, "magnetoresistance": {"about": "The rise of the resistivity in a field, in % and to no finer than 0.001, for equal paths. It depends only on the field times the path. A mean is over fields and currents along x, y and z. These values have no lab check.", "transverse_mean": {"r²SCAN": {"100 T nm": 1.5, "1000 T nm": 39.0}, "PBEsol": {"100 T nm": 1.5, "1000 T nm": 38.0}, "LAK": {"100 T nm": 1.6, "1000 T nm": 42.0}, "HSE06": {"100 T nm": 1.5, "1000 T nm": 39.0}, "r²SCAN with spin–orbit coupling": {"100 T nm": 2.9, "1000 T nm": 91.0}}, "longitudinal_mean": {"r²SCAN": {"100 T nm": 0.81, "1000 T nm": 12.0}, "PBEsol": {"100 T nm": 0.82, "1000 T nm": 12.0}, "LAK": {"100 T nm": 0.83, "1000 T nm": 13.0}, "HSE06": {"100 T nm": 0.78, "1000 T nm": 12.0}, "r²SCAN with spin–orbit coupling": {"100 T nm": 0.53, "1000 T nm": 13.0}}, "in_r²SCAN_at_100_T_nm": {"field along x": {"current along x": 0.36, "current along y": 0.6, "current along z": 2.8}, "field along y": {"current along x": 0.6, "current along y": 0.37, "current along z": 2.8}, "field along z": {"current along x": 1.1, "current along y": 1.1, "current along z": 1.7}}}, "Fermi_surface": {"r²SCAN": {"rho_lambda_1e-16_ohm_m2": {"along a": 9.97, "along c": 38.2, "mean": 13.2}, "mean_speed_1e5_m_s": 7.69, "ballistic_conductance_1e15_S_m2": {"(0001)": 0.266, "(10-10)": 0.665, "(11-20)": 0.669, "(10-11)": 0.658}}, "PBEsol": {"rho_lambda_1e-16_ohm_m2": {"along a": 10.2, "along c": 37.0, "mean": 13.4}, "mean_speed_1e5_m_s": 7.14, "ballistic_conductance_1e15_S_m2": {"(0001)": 0.269, "(10-10)": 0.655, "(11-20)": 0.657, "(10-11)": 0.649}}, "LAK": {"rho_lambda_1e-16_ohm_m2": {"along a": 9.79, "along c": 40.6, "mean": 13.1}, "mean_speed_1e5_m_s": 7.97, "ballistic_conductance_1e15_S_m2": {"(0001)": 0.259, "(10-10)": 0.675, "(11-20)": 0.68, "(10-11)": 0.667}}, "HSE06": {"rho_lambda_1e-16_ohm_m2": {"along a": 9.99, "along c": 38.6, "mean": 13.3}, "mean_speed_1e5_m_s": 8.65, "ballistic_conductance_1e15_S_m2": {"(0001)": 0.263, "(10-10)": 0.663, "(11-20)": 0.667, "(10-11)": 0.657}}, "r²SCAN with spin–orbit coupling": {"rho_lambda_1e-16_ohm_m2": {"along a": 10.3, "along c": 59.5, "mean": 14.2}, "mean_speed_1e5_m_s": 7.12, "ballistic_conductance_1e15_S_m2": {"(0001)": 0.193, "(10-10)": 0.632, "(11-20)": 0.638, "(10-11)": 0.624}}}, "at_0_K": {"Hall_coefficient_1e-10_m3_C": {"r²SCAN": {"equal_mean_free_paths": {"field along a": -1.61, "field along c": -1.49, "mean": -1.57}, "equal_relaxation_times": {"field along a": -4.41, "field along c": -1.24, "mean": -3.35}}}, "largest_change_of_a_component_with_finer_meshes_and_sheets_in_r²SCAN": {"equal_mean_free_paths": {"1e-10_m3_C": 0.008, "percent_of_the_largest_component": 0.5}, "equal_relaxation_times": {"1e-10_m3_C": 0.006, "percent_of_the_largest_component": 0.1}}}, "copper_calculated_likewise": {"Hall_coefficient_at_295_K_1e-10_m3_C": {"with_the_phonons'_scattering": {"r²SCAN": -0.399, "PBEsol": -0.389, "RPBE": -0.477}, "equal_mean_free_paths": {"r²SCAN": -0.357, "PBEsol": -0.358, "LAK": -0.35, "HSE06": -0.375}, "equal_relaxation_times": {"r²SCAN": -0.452, "PBEsol": -0.453, "LAK": -0.444, "HSE06": -0.472}}, "transverse_magnetoresistance_at_100_T_nm_percent": {"r²SCAN": 0.027, "PBEsol": 0.027, "LAK": 0.027, "HSE06": 0.028}}, "structure_in_r²SCAN": {"conventional_cell": {"lengths_A": [3.3694, 3.3694, 14.5984], "angles_deg": [90.0, 90.0, 120.0]}, "primitive_vectors_A": [[3.3694, 0.0, 0.0], [-1.6847, 2.918, 0.0], [0.0, 0.0, 14.5984]], "fractional_sites": [["Hf", 0.3333, 0.6667, 0.5818], ["Hf", 0.6667, 0.3333, 0.0818], ["Hf", 0.6667, 0.3333, 0.4182], ["Hf", 0.3333, 0.6667, 0.9182], ["Pb", 0.3333, 0.6667, 0.25], ["Pb", 0.6667, 0.3333, 0.75], ["C", 0.0, 0.0, 0.0], ["C", 0.0, 0.0, 0.5]]}, "notes_on_the_results": {"doubts": ["In r²SCAN its ρλ differs 3.8-fold between directions, so a polycrystal's Hall coefficient can lie far from this mean."]}, "run_times": ["r²SCAN relaxation of the crystal, with a search for lower electronic states, in our DFT code (8 atoms): 55 s on 32 vCPUs (AMD EPYC).", "r²SCAN Fermi sheets at 295 K, with their orbits in a magnetic field, in our DFT code (8 atoms): 404 s on 16 vCPUs (AMD EPYC 9755).", "r²SCAN Fermi sheets at 0 K, with their orbits in a magnetic field, in our DFT code, 2 runs (8 atoms): 25 to 79 s each on 16 vCPUs (AMD EPYC, Intel Xeon).", "PBEsol Fermi sheets at 295 K, with their orbits in a magnetic field, in our DFT code (8 atoms): 253 s on 16 vCPUs (Intel Xeon).", "LAK Fermi sheets at 295 K, with their orbits in a magnetic field, in our DFT code (8 atoms): 94 s on 16 vCPUs (AMD EPYC).", "HSE06 Fermi sheets at 295 K, with their orbits in a magnetic field, in our DFT code (8 atoms): 180 s on 16 vCPUs (Intel Xeon).", "r²SCAN with spin–orbit coupling Fermi sheets at 295 K, with their orbits in a magnetic field, in our DFT code, in which at least one calculation stopped for want of memory: 217 s on 16 vCPUs (Intel Xeon).", "r²SCAN with spin–orbit coupling Fermi sheets at 295 K, with their orbits in a magnetic field, in our DFT code (8 atoms): 45 s on 16 vCPUs (AMD EPYC).", "r²SCAN with spin–orbit coupling Fermi sheets at 295 K, for the sum over their triangles, in our DFT code (8 atoms): 68 s on 16 vCPUs (AMD EPYC)."]}